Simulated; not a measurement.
{"material": "amorphous SiO₂/largely crystalline HfO₂ with an oxide layer of 75% Ba and 25% Ti", "family": "dipole layers between amorphous silica and largely crystalline hafnia", "design": {"dopant": "Ba", "codopant": "Ti", "share": 25}, "added_cations_1e14_per_cm2": {"Ba": 5.44, "Ti": 1.81}, "method": "Learned potentials made this structure. NEP89 quenched the two films, and PET-MAD relaxed them, and then, with every mass set to 25 u, melted the middle of the stack at 5000 K, held it at 3200 K for 4.5 ps, cooled it to 1400 K in 9 ps and then to 100 K, and relaxed it. r²SCAN at 500 eV (PAW, Γ point, dipole correction) then relaxed it for up to 12 steps, towards 0.12 eV/Å. Atoms tagged 0 stayed where the potentials put them, and those tagged 2 moved as one body. The undoped stacks' and crystalline oxides' values were calculated beforehand in the DFT code, with the same PAW files. A threshold shift is the vacuum step of a blank, which is the same stack with a layer of HfO₂, less this stack's.", "check_against_measurements": "This method missed its check: for six elements, differences between mean shifts were 0.32 V off, where 0.25 was allowed and predicting no change gives 0.44. That supports a large change's direction, and not its size. The other quantities are unchecked. No measured shift was compared for Ba. Measured with Ti alone, in other stacks: about +0.25 V for 1 nm of its oxide (Maeng et al., Applied Physics Letters 96, 082905, 2010).", "limits": "There is no silicon channel, gate metal or fixed charge, and the layer was put at the interface by hand. The potentials have no explicit long-range electrostatics. PET-MAD's energies favour large dipoles more than r²SCAN's do, so it probably exaggerates differences between layers. The slab's free faces can set its gap. The melt's height is fixed by an assumed volume for each oxide, which the added thickness mostly repeats.", "note": "This is one small glass. Its step scatters from glass to glass by 0.6 to 1.2 V, depending on the layer, so only the mean of many is a prediction. A state's shares are as the DFT code divides it among the atoms, and another division would give other shares.", "zero_of_the_shifts": "The blank only adds HfO₂ to HfO₂, which should shift nothing, yet its vacuum step lies 0.26 ± 0.05 V from that of the stack with no layer, for an unknown cause. So the zero of these shifts is unsure by about that much, and those from the blank were mostly more negative than the measured ones.", "threshold_shift_of_all_cells_V": {"mean": -1.033, "standard_error": 0.081, "cells": 127, "mean_from_the_stack_with_no_layer": -0.768}, "r2SCAN": {"vacuum_step_hafnia_less_silica_eV": -0.702, "slab_gap_eV": 3.543, "highest_filled_state_shares": {"O": 0.93, "Si": 0.0, "Hf": 0.06, "Ba": 0.0, "Ti": 0.0}, "lowest_empty_state_shares": {"O": 0.21, "Si": 0.01, "Hf": 0.01, "Ba": 0.02, "Ti": 0.75}, "threshold_shift_V": -0.978, "largest_force_left_eV_per_angstrom": 0.151, "dopants": {"Ba": {"effective_coordination_number": 5.13, "oxygen_bond_angstrom": 2.654, "share_of_its_oxygens_on_Si": 0.58, "share_of_its_oxygens_on_Hf": 0.38}, "Ti": {"effective_coordination_number": 4.2, "oxygen_bond_angstrom": 1.858, "share_of_its_oxygens_on_Si": 0.38, "share_of_its_oxygens_on_Hf": 0.38}}, "Si_O_Si_bridges": 42, "oxygens_on_one_Si": 12, "O_O_bonds": 0}, "structure_from_the_learned_potentials": {"cell_angstrom": [10.5, 10.5, 30.0], "elements": "O O Si O O Si O Si Si O O O Si O O O O O O O O O O Si O O O O O Si Si O Si Si O O O O Si O O O O Si Si O Si Si Si O O Si Si O Si O O O Si O O O Si O Si O O Si O O O Si O O Hf O O O Hf O Hf O O O O O O Hf O O Hf O O O O O Hf O Hf O Hf O Hf O Hf Hf O Hf Hf Hf O Hf O O Hf O O Hf O Hf O Hf O O O O O O O O Hf Hf O Hf O O O O Hf O Hf O O O O Ba Ba Ti O Ba Ba Ti O O Ba O Ba O O O O O", "tags": "101110010000011110111100011001100101111000100010100000101101001000011010121221211211122112111121122211222212222121212122112212211112111222211212111111111111111111", "positions_angstrom": [[6.627, 6.659, 11.138], [4.267, 9.809, 8.983], [0.464, 1.977, 13.281], [7.631, 2.022, 14.632], [9.528, 1.145, 12.974], [1.011, 0.326, 6.936], [6.202, 9.382, 7.062], [7.182, 9.027, 13.238], [4.406, 6.244, 7.404], [1.91, 1.123, 5.834], [3.037, 5.492, 7.795], [6.726, 3.792, 5.375], [10.164, 8.204, 6.823], [1.205, 6.66, 10.057], [6.778, 0.132, 13.1], [4.828, 2.733, 15.029], [7.371, 2.189, 11.851], [7.624, 4.59, 7.793], [2.396, 9.073, 10.551], [8.068, 9.007, 14.554], [2.27, 5.011, 13.36], [2.803, 1.252, 10.309], [8.337, 10.475, 8.053], [10.288, 6.881, 9.364], [7.386, 8.302, 9.101], [1.763, 3.721, 9.493], [7.961, 8.793, 11.795], [5.408, 3.419, 7.656], [9.9, 5.67, 8.358], [2.058, 7.558, 11.135], [6.255, 6.385, 12.731], [10.489, 1.35, 7.641], [3.357, 1.663, 6.361], [2.226, 2.79, 10.725], [8.288, 2.269, 6.721], [4.979, 5.357, 12.852], [1.085, 2.504, 11.844], [9.364, 7.582, 17.15], [7.708, 7.719, 10.585], [9.252, 4.658, 5.871], [2.946, 2.609, 7.642], [0.332, 9.541, 6.21], [3.324, 6.553, 11.365], [2.288, 4.052, 7.97], [7.985, 3.82, 6.403], [8.599, 2.178, 9.357], [8.023, 3.098, 10.601], [4.647, 9.438, 7.442], [2.793, 10.262, 9.524], [0.233, 6.815, 6.188], [1.908, 10.267, 8.16], [6.268, 4.406, 8.646], [8.918, 1.454, 7.959], [4.84, 5.424, 6.038], [0.439, 7.194, 16.852], [10.433, 8.205, 8.437], [1.147, 7.736, 12.409], [9.108, 4.067, 11.142], [7.622, 9.087, 7.716], [9.166, 7.008, 10.501], [4.16, 0.255, 6.589], [5.475, 5.844, 8.613], [7.909, 1.416, 13.193], [4.175, 7.852, 7.195], [10.364, 5.351, 6.826], [8.543, 8.26, 6.663], [1.026, 4.237, 6.969], [3.421, 5.202, 12.318], [3.444, 3.682, 11.428], [4.233, 2.712, 5.445], [6.587, 3.767, 10.072], [5.255, 3.833, 6.06], [8.743, 5.694, 19.416], [6.702, 0.774, 24.565], [6.886, 2.321, 20.449], [6.705, 4.274, 24.575], [1.45, 0.772, 24.566], [8.084, 0.719, 20.949], [2.746, 9.515, 24.196], [1.438, 0.953, 14.025], [7.084, 6.163, 20.486], [9.472, 2.522, 22.806], [0.348, 9.674, 18.984], [2.176, 3.083, 16.275], [5.508, 0.724, 20.957], [9.143, 7.774, 24.618], [6.75, 6.021, 22.613], [4.44, 4.613, 19.176], [5.994, 4.244, 20.655], [6.746, 9.524, 22.608], [1.722, 6.032, 20.316], [0.312, 0.617, 21.079], [2.876, 7.801, 20.788], [9.81, 3.818, 16.909], [6.751, 2.531, 22.611], [0.325, 7.731, 20.868], [9.999, 4.111, 18.924], [1.498, 6.018, 22.613], [2.748, 2.518, 24.199], [6.702, 7.775, 24.567], [6.944, 9.585, 20.465], [0.31, 4.276, 20.962], [7.998, 9.521, 24.192], [4.218, 9.517, 22.806], [0.084, 0.772, 23.092], [7.999, 2.52, 24.196], [0.643, 5.889, 15.863], [7.999, 6.021, 24.198], [2.747, 6.016, 24.201], [0.084, 7.771, 23.092], [3.892, 7.768, 24.623], [4.351, 0.741, 19.136], [3.896, 4.266, 24.625], [8.6, 2.717, 19.461], [5.333, 7.768, 23.096], [8.353, 9.792, 18.828], [4.221, 6.019, 22.813], [9.604, 0.816, 19.586], [1.45, 7.768, 24.568], [0.087, 4.272, 23.096], [3.094, 4.488, 20.831], [1.747, 9.547, 20.502], [9.143, 0.769, 24.617], [9.47, 9.522, 22.8], [5.649, 9.461, 18.876], [3.891, 0.763, 24.619], [1.501, 2.528, 22.612], [3.126, 9.49, 18.873], [1.459, 4.442, 18.884], [2.776, 0.866, 20.522], [4.329, 7.878, 19.398], [5.338, 4.271, 23.1], [3.31, 6.228, 18.858], [1.936, 2.81, 20.373], [6.164, 1.734, 18.723], [4.223, 2.521, 22.812], [1.497, 9.519, 22.609], [9.146, 4.269, 24.619], [5.332, 0.769, 23.093], [5.617, 7.841, 20.993], [9.58, 7.983, 19.141], [1.454, 4.271, 24.574], [5.814, 6.298, 18.989], [9.471, 6.021, 22.809], [7.464, 5.79, 13.582], [7.106, 4.315, 15.631], [1.64, 0.316, 16.831], [0.728, 4.056, 15.8], [3.591, 2.707, 19.013], [10.171, 5.529, 12.719], [4.615, 1.745, 12.815], [4.009, 2.779, 16.559], [5.932, 7.961, 13.26], [1.19, 8.435, 16.183], [6.905, 10.436, 16.568], [0.075, 3.279, 14.222], [0.077, 9.194, 13.948], [0.781, 6.893, 18.472], [4.968, 4.178, 17.284], [0.536, 2.111, 18.923], [8.104, 7.916, 20.58], [4.14, 0.952, 17.061]]}, "structure_after_r2SCAN": {"cell_angstrom": [10.5, 10.5, 30.0], "elements": "O O Si O O Si O Si Si O O O Si O O O O O O O O O O Si O O O O O Si Si O Si Si O O O O Si O O O O Si Si O Si Si Si O O Si Si O Si O O O Si O O O Si O Si O O Si O O O Si O O Hf O O O Hf O Hf O O O O O O Hf O O Hf O O O O O Hf O Hf O Hf O Hf O Hf Hf O Hf Hf Hf O Hf O O Hf O O Hf O Hf O Hf O O O O O O O O Hf Hf O Hf O O O O Hf O Hf O O O O Ba Ba Ti O Ba Ba Ti O O Ba O Ba O O O O O", "tags": "101110010000011110111100011001100101111000100010100000101101001000011010121221211211122112111121122211222212222121212122112212211112111222211212111111111111111111", "positions_angstrom": [[6.658, 6.723, 11.159], [4.267, 9.809, 8.983], [0.71, 2.046, 13.246], [8.121, 2.126, 14.664], [9.81, 1.141, 12.953], [1.011, 0.326, 6.936], [6.202, 9.382, 7.062], [7.418, 9.081, 13.221], [4.406, 6.244, 7.404], [1.91, 1.123, 5.834], [3.037, 5.492, 7.795], [6.726, 3.792, 5.375], [10.164, 8.204, 6.823], [1.215, 6.664, 10.044], [7.072, 0.221, 13.261], [5.435, 3.107, 14.738], [7.608, 2.262, 11.905], [7.624, 4.59, 7.793], [2.386, 9.085, 10.555], [8.446, 8.926, 14.415], [2.436, 4.956, 13.477], [2.888, 1.279, 10.275], [8.337, 10.475, 8.053], [10.288, 6.881, 9.364], [7.386, 8.302, 9.101], [1.829, 3.758, 9.5], [7.962, 8.947, 11.672], [5.408, 3.419, 7.656], [9.9, 5.67, 8.358], [2.026, 7.574, 11.141], [6.359, 6.462, 12.768], [10.489, 1.35, 7.641], [3.357, 1.663, 6.361], [2.336, 2.821, 10.702], [8.288, 2.269, 6.721], [5.055, 5.473, 12.857], [1.158, 2.568, 11.754], [10.448, 8.114, 16.771], [7.73, 7.77, 10.579], [9.252, 4.658, 5.871], [2.946, 2.609, 7.642], [0.332, 9.541, 6.21], [3.281, 6.571, 11.432], [2.288, 4.052, 7.97], [7.985, 3.82, 6.403], [8.599, 2.178, 9.357], [8.082, 3.15, 10.564], [4.647, 9.438, 7.442], [2.8, 10.274, 9.526], [0.233, 6.815, 6.188], [1.908, 10.267, 8.16], [6.268, 4.406, 8.646], [8.918, 1.454, 7.959], [4.84, 5.424, 6.038], [1.516, 7.564, 16.62], [10.433, 8.205, 8.437], [1.086, 7.72, 12.397], [9.14, 4.218, 10.941], [7.622, 9.087, 7.716], [9.183, 7.052, 10.506], [4.16, 0.255, 6.589], [5.475, 5.844, 8.613], [8.221, 1.484, 13.22], [4.175, 7.852, 7.195], [10.364, 5.351, 6.826], [8.543, 8.26, 6.663], [1.026, 4.237, 6.969], [3.523, 5.234, 12.348], [3.523, 3.751, 11.435], [4.233, 2.712, 5.445], [6.588, 3.731, 10.07], [5.255, 3.833, 6.06], [9.631, 6.139, 19.063], [7.596, 1.2, 24.255], [7.778, 2.753, 20.14], [7.599, 4.7, 24.265], [2.345, 1.198, 24.256], [8.966, 1.144, 20.629], [3.64, 9.94, 23.887], [1.783, 1.069, 13.91], [7.973, 6.578, 20.161], [10.366, 2.948, 22.496], [1.218, 10.098, 18.695], [2.878, 3.408, 15.937], [6.397, 1.155, 20.645], [10.038, 8.2, 24.308], [7.644, 6.446, 22.304], [5.299, 5.005, 18.902], [6.88, 4.666, 20.354], [7.641, 9.95, 22.298], [2.606, 6.421, 20.054], [1.197, 1.081, 20.756], [3.762, 8.213, 20.518], [10.646, 4.337, 16.555], [7.645, 2.956, 22.302], [1.2, 8.177, 20.565], [10.897, 4.53, 18.528], [2.393, 6.444, 22.304], [3.643, 2.944, 23.889], [7.597, 8.201, 24.257], [7.833, 9.997, 20.166], [1.195, 4.706, 20.661], [8.892, 9.946, 23.882], [5.113, 9.942, 22.496], [0.979, 1.198, 22.782], [8.893, 2.946, 23.886], [1.62, 6.255, 15.661], [8.893, 6.447, 23.889], [3.642, 6.442, 23.891], [0.978, 8.197, 22.783], [4.786, 8.194, 24.314], [5.191, 1.169, 18.873], [4.791, 4.692, 24.316], [9.472, 3.168, 19.144], [6.227, 8.194, 22.786], [9.22, 10.2, 18.51], [5.115, 6.444, 22.503], [10.468, 1.246, 19.272], [2.345, 8.194, 24.259], [0.982, 4.697, 22.786], [3.984, 4.872, 20.546], [2.618, 9.958, 20.206], [10.037, 1.194, 24.307], [10.364, 9.948, 22.49], [6.501, 9.881, 18.612], [4.785, 1.189, 24.309], [2.395, 2.954, 22.302], [3.992, 9.9, 18.602], [2.354, 4.848, 18.606], [3.65, 1.279, 20.245], [5.189, 8.276, 19.124], [6.232, 4.696, 22.79], [4.189, 6.625, 18.59], [2.771, 3.217, 20.076], [6.992, 2.22, 18.422], [5.118, 2.947, 22.502], [2.391, 9.945, 22.3], [10.041, 4.695, 24.31], [6.227, 1.194, 22.784], [6.516, 8.246, 20.683], [10.475, 8.389, 18.827], [2.348, 4.697, 24.264], [6.696, 6.698, 18.671], [10.365, 6.447, 22.5], [7.606, 5.822, 13.524], [7.912, 4.465, 15.674], [2.459, 0.653, 16.553], [1.566, 4.446, 15.295], [4.406, 3.107, 18.699], [10.122, 5.542, 12.642], [4.948, 1.89, 12.72], [4.719, 3.171, 16.31], [6.14, 8.044, 13.316], [2.359, 8.742, 15.957], [7.567, 10.673, 16.369], [0.376, 3.37, 14.129], [0.469, 9.256, 14.125], [1.692, 7.285, 18.248], [5.71, 4.58, 16.98], [1.389, 2.543, 18.59], [8.992, 8.33, 20.248], [4.949, 1.347, 16.784]]}, "run_times": ["melt and quench of 2 cells with the learned potential PET-MAD, 64 runs (162 atoms): 2,388 to 5,431 s each on 4 vCPUs (AMD EPYC, Intel Xeon).", "r²SCAN relaxation, 127 runs (162 atoms): 102 to 823 s each on 16 vCPUs (AMD EPYC, Intel Xeon).", "HSE06 single point, 4 runs (162 atoms): 502 to 1,070 s each on 16 vCPUs (AMD EPYC, Intel Xeon)."]}